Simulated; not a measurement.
{"formula": "Ta5AlB2", "space_group": "I4/mcm", "property": "relaxed structure and formation energy", "method": {"name": "r²SCAN", "program": "dft", "known_error": "On alloys and other crystals with few anions or none in our tests, it missed measured formation enthalpies by 0.05 eV per atom and volumes by 1.5% on average. Its competing phases and elements may have used any of our builds. Put on one zero, their energies agreed within 0.13 meV per atom in nine of ten, but about one magnetic run in fifty ended in another state."}, "notes": ["A learned potential took the relaxation's first steps, and DFT finished it. No distortion of lower symmetry was looked for, except any that an order of spins or orbitals brings, so the crystal may be unstable against one.", "The values with spin–orbit coupling rest on a further run, with no atom moved. All the others leave it out.", "The hull is built from a list of measured and predicted phases of these elements, in the same method. Most of those were relaxed by a learned potential and then loosely by DFT, which in a few left the potential's cell as it was.", "In our tests the cohesive energies of 22 transition metals missed by 0.4 eV per atom on average, and a compound carries its elements' errors in proportion.", "The states at the Fermi level are averaged over about 0.1 eV.", "A label such as Ta1 counts that element's sites, in the structure's order.", "The formation energy is relative to bcc Ta, fcc Al and α-rhombohedral B.", "Our list of phases has no other structure of this formula, so none was compared."], "structure": {"cell": {"a": 6.27, "c": 11.715}, "sites": [["Ta", "4c", 0, 0, 0], ["Ta", "16l", 0.1683, 0.6683, 0.1351], ["Al", "4a", 0, 0, 0.25], ["B", "8h", 0.3809, 0.8809, 0]], "relaxed_in": "r²SCAN", "before_relaxation": {"source": "a calculated one from the Alexandria database", "space_group": "I4/mcm", "cell": {"a": 6.3, "c": 11.776}, "sites": [["Ta", "4c", 0, 0, 0], ["Ta", "16l", 0.1678, 0.6678, 0.1351], ["Al", "4a", 0, 0, 0.25], ["B", "8h", 0.38, 0.88, 0]]}}, "values": {"formation_energy_eV_per_atom": -0.535, "energy_above_hull_meV_per_atom": 42, "cohesive_energy_eV_per_atom": 7.5, "band_gap_eV": 0.0, "states_at_fermi_level_per_eV_per_atom": 0.4, "unenhanced_sommerfeld_coefficient_mJ_per_K2_per_mol_of_atoms": 0.94, "density_g_per_cm3": 13.75, "volume_Å3_per_atom": 14.39, "magnetic_order": "none", "formation_energy_with_spin_orbit_eV_per_atom": -0.542, "band_gap_with_spin_orbit_eV": 0.0, "states_at_fermi_level_with_spin_orbit_per_eV_per_atom": 0.42, "dimensions_of_bonding": 3, "is_polar": false, "nearest_neighbours_Å": {"B–B": 2.11, "Ta–B": 2.42, "Ta–Al": 2.69}, "neighbours": {"Ta1": "4 B at 2.50 Å, 8 Ta at 2.82 Å and 2 Al at 2.93 Å", "Ta2": "3 B (2 at 2.42 and 1 at 2.46 Å), 2 Al at 2.69 Å and 11 Ta at 2.82 to 3.42 Å", "Al": "10 Ta (8 at 2.69 and 2 at 2.93 Å)", "B": "1 B at 2.11 Å and 8 Ta (4 at 2.42, 2 at 2.46 and 2 at 2.50 Å)"}, "lowest_mixture_of_other_formulas": [{"formula": "Ta3B2", "space_group": "P4/mbm", "share_of_atoms": 0.625, "formation_energy_eV_per_atom": -0.741, "structure_is_from": "the Materials Project"}, {"formula": "Ta2Al", "space_group": "P4_2/mnm", "share_of_atoms": 0.375, "formation_energy_eV_per_atom": -0.302, "structure_is_from": "the Materials Project"}], "energy_above_that_mixture_meV_per_atom": 42}, "notes_on_the_results": {"notes": ["The relaxed crystal is itself among the listed phases, one from Alexandria.", "No lower state came from starting with parallel spins."]}, "run_times": {"relaxation_and_ground_state": ["The learned potential PET-MAD, first guess at the structure, which DFT may not use (16 atoms): 15 s on 4 vCPUs (AMD EPYC).", "r²SCAN single point, 5 runs (16 atoms): from 12 s (36 k-points, spin-polarised) to 24 s (432 k-points) on 4 vCPUs (AMD EPYC), summing to 86 s.", "r²SCAN relaxation (16 atoms, 200 k-points, 6 steps): 11 s on 16 vCPUs (AMD EPYC).", "r²SCAN single point with band energies (16 atoms, 200 k-points, bands at 112 k-points): 10 s on 16 vCPUs (AMD EPYC).", "r²SCAN single point with density of states (16 atoms, 75 k-points, 600-point k-mesh for the density of states): 8 s on 16 vCPUs (AMD EPYC).", "r²SCAN+SOC single point with density of states (16 atoms, 75 k-points, 600-point k-mesh for the density of states): 25 s on 16 vCPUs (AMD EPYC).", "Together these used 21 vCPU-minutes."]}}